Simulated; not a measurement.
{"formula": "Ba4Cu3Ge20", "space_group": "Pm-3n", "property": "the elastic constants, and the bulk, shear and Young's moduli, in HSE06+D3", "method": {"name": "small strains in HSE06, starting from the crystal as relaxed in HSE06+D3", "program": "dft", "run_in": "HSE06+D3", "as_run": ["The DFT code strained the relaxed crystal in HSE06+D3. Its stresses are corrected for a coarse k-mesh by runs of r²SCAN+rVV10. r²SCAN has next to no gap there, so that correction is rough. In our tests on six metals, a third fewer k-points along each axis of the coarse mesh moved the bulk modulus by up to 1% and the shear modulus by up to 17%."], "by_quantity": ["elastic constant C₁₁, elastic constant C₁₂, elastic constant C₁₃, elastic constant C₃₃, elastic constant C₄₄, elastic constant C₆₆, isotropic Poisson's ratio, isotropic shear modulus, isotropic Young's modulus: HSE06+D3; perhaps far from converged in the k-mesh"], "in_general": "The crystal is relaxed in HSE06, with D3 dispersion if its ground state is in HSE06+D3 or has layers, chains or molecules, and strained slightly along each independent direction, in its magnetic order. Each cell's atoms are relaxed on a coarse k-mesh, and r²SCAN's change of stress on a fine one corrects for that, except in magnetic, correlated or nearly gapless insulators. The moduli are Hill's means at 0 K. The DFT code relaxes the crystal and each strained cell's atoms, and gives the stresses. Our own scripts combine them and fit the constants.", "caveats": ["A hybrid's shear constants of a metal may be far from converged on this k-mesh, and any instability may be the mesh's. In one test in PBE0, C₁₁ − C₁₂ ran from −29 to +86 GPa over five meshes.", "Those differ slightly, which adds to the error of any difference between the runs, and can by itself fail a check."]}, "caution": "Some of these results are doubtful; see the notes after them.", "values": {"bulk_modulus_in_HSE06+D3_in_GPa": 71, "shear_modulus_in_HSE06+D3_in_GPa": 32, "Young's_modulus_in_HSE06+D3_in_GPa": 83}, "structure": {"cell": {"a": 10.543}, "sites": [["Ba", "2a", 0, 0, 0], ["Ba", "6c", 0.25, 0, 0.5], ["Cu", "6d", 0.25, 0.5, 0], ["Ge", "16i", 0.1831, 0.1831, 0.1831], ["Ge", "24k", 0, 0.1189, 0.3155]], "relaxed_in": "HSE06+D3", "starting_structure": "a measured one from the Crystallography Open Database"}, "notes_on_the_results": {"notes": ["The DFT code strained the relaxed crystal in HSE06+D3. Its stresses are corrected for a coarse k-mesh by runs of r²SCAN+rVV10. r²SCAN has next to no gap there, so that correction is rough. In our tests on six metals, a third fewer k-points along each axis of the coarse mesh moved the bulk modulus by up to 1% and the shear modulus by up to 17%.", "Elastic constants in GPa (atoms relaxed under strains of about 2%): C₁₁ = 101, C₁₂ = 55.5, C₄₄ = 39.9.", "A polycrystal, by Hill's mean: bulk modulus 70.6 GPa, shear modulus 31.8 GPa, Young's modulus 83.0 GPa, Poisson's ratio 0.30.", "A strain moves atoms by up to 0.11 Å, so a constant may depend on the strain's size.", "Held at HSE06+D3's lattice and not its own, and with its atoms relaxed, r²SCAN+rVV10 gives a bulk modulus of 76.7 GPa and a shear modulus of 35.8 GPa."]}, "run_times": {"this_calculation": ["r²SCAN+rVV10 relaxation in a fixed cell for the elastic constants, 3 runs (54 atoms, 6×6×6 k-mesh): from 7.8 min (3 steps) to 82 min (7 steps) on 16 vCPUs (Intel Xeon), summing to 2.7 h.", "HSE06+D3 relaxation in a fixed cell for the elastic constants, 2 runs (54 atoms, 4 k-points): 12 min (5 steps) and 27 min (6 steps) on 32 vCPUs.", "r²SCAN+rVV10 single point for the elastic constants, 2 runs (54 atoms, 4 k-points): 58 to 61 s each on 4 vCPUs (AMD EPYC).", "r²SCAN+rVV10 single point for the elastic constants, 2 runs (54 atoms, 6×6×6 k-mesh): 16 min each on 16 vCPUs.", "Together these used 72 vCPU-hours."]}}